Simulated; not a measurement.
{"formula": "ScNi5Si2", "space_group": "Immm", "property": "electric field gradients and quadrupole couplings", "method": {"name": "r²SCAN", "program": "our DFT code", "known_error": "In our tests on 74 crystals, 83 quadrupole couplings of various elements lay typically 10% from the measured ones, and within 25% four times in five, though small ones can be far off."}, "notes": ["The gradients are for atoms at rest. Vzz is the tensor's principal value of largest size. A coupling is the size of eQVzz/h, for the isotope's tabulated quadrupole moment Q (Stone, IAEA, INDC(NDS)-0833, 2021). A site's number counts its element's sites in the structure's order."], "caution": "Some of these results are doubtful; see the notes after them.", "structure": {"cell": {"a": 3.433, "b": 6.529, "c": 8.88}, "sites": [["Sc", "2a", 0, 0, 0], ["Ni", "2d", 0.5, 0, 0.5], ["Ni", "8l", 0, 0.1907, 0.3546], ["Si", "4j", 0.5, 0, 0.2491]], "relaxed_in": "r²SCAN", "starting_structure": "a calculated one from the Alexandria database"}, "values": {"sites": {"Sc": {"Vzz_1e21_V_per_m2": -2.11, "asymmetry": 0.59, "Vzz_axis": "along a", "isotope": "45Sc", "quadrupole_coupling_size_MHz": 11.2, "highest_NQR_line_MHz": 2.31}, "Ni1": {"Vzz_1e21_V_per_m2": -0.51, "asymmetry": 0.17, "isotope": "61Ni", "quadrupole_coupling_size_MHz": 2.0, "highest_NQR_line_MHz": 1.0}, "Ni2": {"Vzz_1e21_V_per_m2": 1.0, "asymmetry": 0.9, "isotope": "61Ni", "quadrupole_coupling_size_MHz": 3.93, "highest_NQR_line_MHz": 2.21}, "Si": {"Vzz_1e21_V_per_m2": 2.47, "asymmetry": 0.16}}}, "ground_state": {"method": "r²SCAN", "program": "our DFT code", "energy_above_hull_meV_per_atom": 75, "magnetic_order": "none"}, "notes_on_the_results": {"notes": ["The gradient at Ni1 and Ni2 is less sure than the known error says. In our repeats of gradients over 0.3 × 10²¹ V/m² that passed our other checks, our DFT code's and VASP's sizes differed by over a quarter at 17 of 48 sites of Ni and 12 of 44 of Ir, against 4% of all others.", "At Ni1, Ni2 and Si, a coarser mesh of k-points may change the gradient by up to a quarter, or by 0.04 × 10²¹ V/m² where it is small.", "Where the asymmetry is near 1, Vzz's sign and axis say little."]}, "run_times": {"this_property": ["Our DFT code, r²SCAN single point with electric field gradients, 2 runs (8 atoms): 15 s (2,160 k-points) and 28 s (4,320 k-points) on 16 vCPUs (AMD EPYC)."]}}